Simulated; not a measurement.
{"material": "amorphous Si₃₅Te₆₅", "nominal_atomic_percent": {"Si": 35.0, "Te": 65.0}, "how_its_cells_were_made": "A learned potential (a NEP) cooled 6 melts of about 100 atoms (starting temperature 1200 K) at 0.7 K/ps, under 0.3 GPa, and another, PET-MAD, annealed them. VASP, in r²SCAN+rVV10 without spin, then relaxed each glass's atoms and volume at 0 K. The melts were cooled under a load, which was chosen to bring six trial glasses near their measured densities. So fast a quench leaves more disorder than a real glass has, and the composition may really crystallise or unmix.", "cells": 6, "density": {"method": "The volume that VASP's r²SCAN+rVV10 gave after the learned potential's quench.", "known_error": "It was about 4% under the measured density in 32 chalcogenide glasses and films.", "g_per_cm3": 4.37}, "thermal_conductivity": {"method": "Calculated by the harmonic theory of Allen and Feldman, in r²SCAN+rVV10 without spin, by our plane-wave PAW DFT code. That relaxed each cell's atoms again at its volume, to 0.003 eV/Å, and found its force constants by perturbation theory, at 300 eV and Γ. They were interpolated to 4×4×4 wavevectors, with the long-ranged forces of the Born charges. A mode's diffusivity sums its couplings to the others by the heat flux, and we gave that sum's delta function a Gaussian's standard deviation of 0.34 to 0.35 meV, which is four spacings of the lower half of the modes. The modes have Bose–Einstein statistics, and the structure is frozen at every temperature. Anharmonicity, the long free paths of sound waves, any electrons' heat and a film's interfaces are left out.", "known_error": "It usually reads low, and it failed its check on changes. For about 35 chalcogenide glasses and films at room temperature, it gave a median of about 0.75 of the measured value, and 0.6 to 1.15 for eight in ten. Most bulk selenides read about 0.7, as did Ge₂Sb₂Te₅, the best-measured film, while one laboratory's films and two Te-rich glasses mostly read high. It followed the changes among bulk Ge–Ga–Se glasses, but among like tellurides it did worse than assuming none. Other temperatures are unchecked, and many such glasses soften or crystallise below 600 K.", "numerical_tests": "In tests on about ten chalcogenide cells, another k-point moved the value at 300 K by up to 4%, and the recommended 500 eV by about 1% at most. Leaving out the Born charges' forces lowered it by 2 to 6%. VASP's force constants, with our own sum, gave 7% more in one cell. Twice the atoms moved GeSe₂'s by −1 ± 3%.", "at_300_k_w_per_m_k": 0.122, "its_standard_error_over_the_cells": 0.001, "by_cell_at_300_k_w_per_m_k": {"1": 0.124, "2": 0.122, "3": 0.121, "4": 0.117, "5": 0.126, "6": 0.119}, "thermal_diffusivity_at_300_k_mm2_per_s": 0.113, "by_temperature_w_per_m_k": {"100 K": 0.108, "150 K": 0.114, "200 K": 0.118, "250 K": 0.12, "300 K": 0.122, "400 K": 0.123, "500 K": 0.124, "600 K": 0.124}}, "minimum_thermal_conductivity": {"method": "Cahill and Pohl's formula, for comparison, with the speeds of sound from Voigt's averages of VASP's r²SCAN+rVV10 elastic constants. For those a learned potential proposed how the ions follow a strain.", "known_error": "It reads high. For about 35 chalcogenides, the value at 300 K was a median 1.3 times the measured one, and 1.1 to 2.1 for eight in ten. Such cells' Young's moduli average about 14% under the measured ones, so the speeds are probably a little low.", "longitudinal_and_transverse_speeds_km_per_s": [2.31, 1.26], "at_300_k_w_per_m_k": 0.25, "at_high_temperature_w_per_m_k": 0.25}, "thermodynamics": {"method": "Our harmonic sums over the same r²SCAN+rVV10 modes of our DFT code, at constant volume.", "known_error": "They weren't checked against measurements. They leave out anharmonicity, expansion, the glass transition and the configurational entropy.", "heat_capacity_j_per_g_k": {"100 K": 0.174, "150 K": 0.207, "200 K": 0.227, "250 K": 0.24, "300 K": 0.247, "400 K": 0.256, "500 K": 0.26, "600 K": 0.263}, "vibrational_entropy_at_300_k_j_per_k_and_mole_of_atoms": 40.5, "zero_point_energy_mev_per_atom": 31.7}, "vibrations": {"method": "Our sums over the same harmonic r²SCAN+rVV10 modes and Allen–Feldman diffusivities of our DFT code, with the cells pooled. A participation ratio is 1 where all atoms share a mode's energy equally.", "known_error": "They weren't checked against measurements. In four cells of various glasses, VASP's wavenumbers agreed within about 5 cm⁻¹ (root mean square). So small a cell describes the lowest band poorly, and overstates a localised mode's participation ratio.", "columns": ["per cent of the modes", "their mean diffusivity in mm²/s", "per cent of the conductivity at 300 K", "their mean participation ratio at Γ", "per cent of the infrared intensity at Γ, by the Born charges of every cell"], "by_wavenumber_per_cm": {"0 to 50": [19.0, 0.268, 49.0, 0.33, 1.5], "50 to 100": [29.2, 0.132, 36.9, 0.36, 4.4], "100 to 150": [13.5, 0.037, 4.7, 0.19, 3.6], "150 to 200": [4.2, 0.004, 0.2, 0.05, 2.5], "200 to 250": [2.8, 0.007, 0.2, 0.06, 6.5], "250 to 300": [3.2, 0.01, 0.3, 0.05, 10.5], "300 to 350": [11.2, 0.051, 4.5, 0.12, 48.9], "350 to 400": [11.7, 0.047, 4.1, 0.13, 18.5], "400 to 450": [2.6, 0.006, 0.1, 0.04, 2.4], "450 to 500": [2.3, 0.002, 0.0, 0.03, 1.2], "500 to 550": [0.3, 0.0, 0.0, 0.03, 0.1]}}, "dielectric_response": {"method": "Perturbation theory in r²SCAN+rVV10 by our DFT code, on one shifted k-point, with the ions' part from the harmonic modes at Γ. One soft mode can dominate that part in a cell, so these are medians over every cell.", "known_error": "These weren't checked against measurements, and defect levels in a quenched cell's gap can inflate them. In 99 chalcogenide cells the electronic constant was a median 6% above that of a method in VASP, and the static one 9%. In cells 1, 2 and 6, the program warned that the k-points may be too few for this response.", "electronic_dielectric_constant": 8.82, "static_dielectric_constant": 12.1, "mean_born_charges_e": {"Si": 1.64, "Te": -0.88}}, "run_times": ["r²SCAN+rVV10 relaxation, perturbation theory with a field and Allen–Feldman sums in our DFT code, 6 runs (100 atoms): 916 to 2,365 s each on 16 vCPUs (AMD EPYC)."]}